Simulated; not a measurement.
{"formula": "Hf2CoGa", "space_group": "P2_1/m", "property": "relaxed structure and formation energy", "method": {"name": "r²SCAN", "program": "dft", "known_error": "On magnetic metals in our tests, it missed measured formation enthalpies by 0.08 eV per atom and volumes by 2% on average. Its competing phases and elements may have used any of our builds. Put on one zero, their energies agreed within 0.13 meV per atom in nine of ten, but about one magnetic run in fifty ended in another state."}, "notes": ["The values with spin–orbit coupling rest on a further run, with no atom moved and the spins started along c. All the others leave it out.", "The hull is built from a list of measured and predicted phases of these elements, in the same method. Most of those were relaxed by a learned potential and then loosely by DFT, which in a few left the potential's cell as it was.", "In our tests the cohesive energies of 22 transition metals missed by 0.4 eV per atom on average, and a compound carries its elements' errors in proportion.", "The states at the Fermi level are averaged over about 0.1 eV.", "A label such as Hf1 counts that element's sites, in the structure's order.", "The formation energy is relative to hcp Hf, ferromagnetic fcc Co (lower in r²SCAN than its usual form) and α-Ga.", "Our list of phases has no other structure of this formula, so none was compared.", "r²SCAN puts the magnetic metals Cr, Fe and Co too low in energy beside many of their compounds, so one that has been made can seem unstable, most of all where that element is among its competing phases. In our tests, the formation energies of CoSb, Co₂P, Zr₂Co, HfCo₂, FeGe, FeSi and Cr₃Si lay about 0.1 to 0.2 eV per atom above measured ones, but those of Pt's alloys with Cr or Fe (CrPt₃, FePt, FePt₃ and Fe₃Pt) lay about as far below."], "caution": "Some of these results are doubtful; see the notes after them.", "structure": {"cell": {"a": 5.389, "b": 4.024, "c": 6.818, "beta": 110.62}, "sites": [["Hf", "2e", 0.1909, 0.25, 0.4363], ["Hf", "2e", 0.2276, 0.25, 0.9125], ["Co", "2e", 0.6549, 0.25, 0.2938], ["Ga", "2e", 0.6661, 0.25, 0.7835]], "relaxed_in": "r²SCAN", "before_relaxation": {"source": "a guess, made by putting other elements into a known structure and scaling its cell", "space_group": "P2_1/m", "cell": {"a": 5.487, "b": 3.778, "c": 7.295, "beta": 110.59}, "sites": [["Hf", "2e", 0.2098, 0.25, 0.4476], ["Hf", "2e", 0.223, 0.25, 0.9034], ["Co", "2e", 0.6592, 0.25, 0.2927], ["Ga", "2e", 0.6709, 0.25, 0.7936]]}}, "values": {"formation_energy_eV_per_atom": -0.426, "energy_above_hull_meV_per_atom": 82, "cohesive_energy_eV_per_atom": 5.5, "band_gap_eV": 0.0, "states_at_fermi_level_per_eV_per_atom": 0.5, "unenhanced_sommerfeld_coefficient_mJ_per_K2_per_mol_of_atoms": 1.19, "density_g_per_cm3": 11.65, "volume_Å3_per_atom": 17.3, "magnetic_order": "antiferromagnetic", "kind_of_order_is_decided_in_this_method": true, "net_moment_μB_per_formula_unit": 0.0, "formation_energy_with_spin_orbit_eV_per_atom": -0.431, "band_gap_with_spin_orbit_eV": 0.0, "states_at_fermi_level_with_spin_orbit_per_eV_per_atom": 0.51, "dimensions_of_bonding": 3, "is_polar": false, "nearest_neighbours_Å": {"Co–Ga": 2.58, "Hf–Co": 2.66}, "neighbours": {"Hf1": "4 Co (2 at 2.66, 1 at 2.70 and 1 at 2.99 Å), 3 Ga (2 at 2.78 and 1 at 2.81 Å) and 8 Hf at 3.18 to 3.72 Å", "Hf2": "3 Co (2 at 2.66 and 1 at 2.80 Å), 4 Ga (3 at 2.80 and 1 at 2.84 Å) and 8 Hf at 3.18 to 3.68 Å", "Co": "2 Ga at 2.58 Å and 7 Hf at 2.66 to 2.99 Å", "Ga": "2 Co at 2.58 Å and 7 Hf at 2.78 to 2.84 Å"}, "lowest_mixture_of_other_formulas": [{"formula": "HfCo", "space_group": "Pm-3m", "share_of_atoms": 0.5, "formation_energy_eV_per_atom": -0.412, "structure_is_from": "the Materials Project"}, {"formula": "HfGa", "space_group": "I4_1/amd", "share_of_atoms": 0.5, "formation_energy_eV_per_atom": -0.604, "structure_is_by_analogy": true}], "energy_above_that_mixture_meV_per_atom": 82}, "notes_on_the_results": {"notes": ["DFT reaches this structure both by itself and after a learned potential has taken the relaxation's first steps. No distortion of lower symmetry was looked for, except any that an order of spins or orbitals brings, so the crystal may be unstable against one.", "The HfGa in the mixture lies 29 meV per atom below a measured form, which is in space group Pbcm (COD 1522450).", "Only some starts reach its moments, and DFT often gives such a metal moments that the real one lacks, so this one's may not be real."]}, "run_times": {"relaxation_and_ground_state": ["The learned potential PET-OMat, first guess at the structure, which DFT may not use (8 atoms): 8 s on 4 vCPUs (AMD EPYC).", "r²SCAN single point, 8 runs (8 atoms): from 19 s (360 k-points, light settings) to 26 s (72 k-points, spin-polarised) on 4 vCPUs (AMD EPYC), summing to 2.9 min.", "r²SCAN single point, 16 runs: from 14 s (8 atoms, 324 k-points, spin-polarised, light settings) to 54 s (16 atoms, 180 k-points, spin-polarised, light settings) on 16 vCPUs (AMD EPYC), summing to 9.2 min.", "r²SCAN relaxation, 4 runs (8 atoms, 270 k-points): from 23 s (8 steps) to 56 s (spin-polarised, 7 steps) on 16 vCPUs (AMD EPYC), summing to 2.7 min.", "r²SCAN relaxation (8 atoms, 120 k-points, 6 steps): 30 s on 4 vCPUs (AMD EPYC).", "r²SCAN single point with band energies (8 atoms, 630 k-points, bands at 462 k-points, spin-polarised): 96 s on 16 vCPUs (AMD EPYC).", "r²SCAN single point with density of states (8 atoms, 150 k-points, 1,200-point k-mesh for the density of states, spin-polarised): 39 s on 16 vCPUs (AMD EPYC).", "r²SCAN+SOC single point with density of states (8 atoms, 150 k-points, 1,200-point k-mesh for the density of states): 2.3 min on 16 vCPUs (AMD EPYC).", "Together these used 4.6 vCPU-hours."]}}